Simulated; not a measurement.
{"material": "amorphous SiO₂/largely crystalline HfO₂ with an oxide layer of Sn, at 3.6×10¹⁴ cations/cm²", "family": "thinner and thicker dipole layers between amorphous silica and largely crystalline hafnia", "design": {"dopant": "Sn", "codopant": null, "share": 50, "cations": 4}, "added_cations_1e14_per_cm2": {"Sn": 3.63}, "method": "Learned potentials made this structure. NEP89 quenched the two films, and PET-MAD relaxed them, and then, with every mass set to 25 u, melted the middle of the stack at 5000 K, held it at 3200 K for 4.5 ps, cooled it to 1400 K in 9 ps and then to 100 K, and relaxed it. r²SCAN at 500 eV (PAW, Γ point, dipole correction) then relaxed it for up to 12 steps, towards 0.12 eV/Å. Atoms tagged 0 stayed where the potentials put them, and those tagged 2 moved as one body. The undoped stacks' and crystalline oxides' values were calculated beforehand in the DFT code, with the same PAW files. A threshold shift is the vacuum step of a blank, which is the same stack with a layer of HfO₂, less this stack's. The blank's layer has as many cations as this one. What HSE06 adds to the blank is taken from a blank with eight. No cell was tested for whether bonds still join the silica to the hafnia.", "check_against_measurements": "At this dose the method failed its check. With La, Al and Y, mean shifts from the blank were 0.165 V off, where predicting no shift gives 0.166, though the three came out in the measured order. From the stack with no layer, which wasn't the check's zero, they were 0.05 V off. The measured values were interpolated or scaled from other doses, and the other elements and quantities are unchecked at this one. No measured shift was compared for Sn.", "limits": "There is no silicon channel, gate metal or fixed charge, and the layer was put at the interface by hand. The potentials have no explicit long-range electrostatics. PET-MAD's energies favour large dipoles more than r²SCAN's do, so it probably exaggerates differences between layers. The slab's free faces can set its gap. The melt's height is fixed by an assumed volume for each oxide, which the added thickness mostly repeats.", "note": "This is one small glass. Its step scatters from glass to glass by 0.6 to 1.2 V, depending on the layer, so only the mean of many is a prediction. A state's shares are as the DFT code divides it among the atoms, and another division would give other shares.", "zero_of_the_shifts": "The blank only adds HfO₂ to HfO₂, which should shift nothing, yet its vacuum step lies 0.21 ± 0.05 V from that of the stack with no layer, for an unknown cause. So the zero of these shifts is unsure by about that much, and those from the blank were mostly more negative than the measured ones. This layer's mean shift is negative from the blank and positive from the stack with no layer, so the calculation doesn't show which way it moves a threshold.", "threshold_shift_of_all_cells_V": {"mean": -0.082, "standard_error": 0.066, "cells": 118, "mean_from_the_stack_with_no_layer": 0.111}, "r2SCAN": {"vacuum_step_hafnia_less_silica_eV": -2.228, "slab_gap_eV": 3.602, "highest_filled_state_shares": {"O": 0.97, "Si": 0.03, "Hf": 0.0, "Sn": 0.0}, "lowest_empty_state_shares": {"O": 0.58, "Si": 0.03, "Hf": 0.07, "Sn": 0.32}, "threshold_shift_V": 1.902, "largest_force_left_eV_per_angstrom": 0.095, "dopants": {"Sn": {"effective_coordination_number": 4.8, "oxygen_bond_angstrom": 2.015, "share_of_its_oxygens_on_Si": 0.41, "share_of_its_oxygens_on_Hf": 0.53}}, "Si_O_Si_bridges": 40, "oxygens_on_one_Si": 16, "O_O_bonds": 0}, "structure_from_the_learned_potentials": {"cell_angstrom": [10.5, 10.5, 28.0], "elements": "O Si O O O O Si O O O Si O O O Si O O Si O Si O Si O O O Si O Si Si O Si Si O O O O Si O O O O O Si O O O O O Si Si Si Si O O O O O O O O Si O O Si Si Si O O Si O Si O Hf O O O Hf Hf Hf O O O Hf Hf O O O Hf Hf O O Hf O O O O Hf O O Hf Hf Hf O O O O O O Hf O Hf O O O O O Hf O Hf Hf O Hf O Hf O O O O O O Hf O Hf O O O O O Hf Hf O O O O Sn O Sn O O Sn O O Sn O O O", "tags": "101011110110010110111010100010111101110000100001001010100100000101101100222222211122122112121111122112221122211121212121212121212211221212111211111111111111", "positions_angstrom": [[8.707, 4.873, 12.584], [9.276, 6.598, 8.862], [4.689, 1.214, 10.274], [2.996, 5.014, 5.145], [8.656, 3.34, 10.268], [0.289, 0.125, 12.387], [5.492, 2.688, 18.259], [2.508, 0.205, 11.206], [1.563, 6.036, 6.876], [8.654, 6.085, 10.27], [3.291, 0.561, 9.862], [9.256, 2.443, 7.43], [2.486, 1.594, 8.87], [1.014, 4.33, 17.096], [8.118, 1.306, 7.319], [8.864, 0.636, 10.729], [4.159, 5.791, 12.262], [5.619, 5.34, 8.416], [4.578, 3.287, 11.86], [5.258, 1.841, 11.629], [10.258, 5.246, 14.836], [3.418, 9.474, 7.399], [2.61, 4.575, 13.9], [8.483, 7.932, 8.344], [5.038, 0.815, 12.857], [4.455, 5.193, 5.848], [5.246, 6.572, 5.486], [1.819, 4.564, 6.212], [8.73, 5.132, 14.197], [4.248, 5.209, 7.506], [5.505, 10.46, 14.153], [1.24, 3.737, 10.24], [2.469, 2.574, 16.007], [0.25, 4.779, 10.981], [0.328, 7.123, 8.808], [8.579, 1.173, 13.281], [1.499, 1.116, 12.085], [2.74, 4.376, 10.324], [0.644, 3.569, 8.717], [4.739, 2.2, 7.562], [10.146, 8.079, 6.434], [4.772, 8.794, 6.823], [9.189, 0.098, 12.244], [6.522, 4.073, 7.897], [7.016, 1.912, 6.285], [3.622, 9.763, 9.002], [6.17, 6.789, 7.944], [6.798, 2.07, 11.319], [5.922, 2.996, 6.806], [5.887, 7.631, 6.57], [7.923, 1.85, 10.199], [8.675, 8.676, 6.918], [6.229, 9.045, 13.916], [8.685, 10.321, 6.967], [1.137, 2.404, 11.17], [0.257, 4.085, 6.109], [2.465, 3.141, 6.734], [8.723, 9.086, 12.577], [2.119, 8.528, 7.252], [7.323, 1.287, 8.733], [10.026, 3.853, 7.563], [3.101, 0.407, 6.666], [5.366, 3.873, 5.546], [3.441, 5.936, 13.712], [0.922, 7.451, 7.315], [9.133, 4.723, 11.047], [1.418, 9.585, 15.486], [9.201, 5.213, 7.963], [4.154, 4.654, 11.094], [5.239, 5.163, 9.976], [3.167, 1.871, 7.414], [7.318, 8.254, 6.08], [9.486, 2.609, 21.325], [8.131, 9.613, 22.786], [2.88, 6.109, 22.796], [8.131, 6.109, 22.787], [9.499, 6.108, 21.319], [6.83, 4.356, 22.425], [9.499, 9.61, 21.317], [9.134, 6.151, 19.199], [2.104, 1.597, 13.508], [6.663, 6.235, 18.441], [1.584, 7.859, 22.426], [6.836, 7.86, 22.417], [1.339, 6.026, 19.004], [8.072, 0.873, 20.835], [5.681, 2.611, 22.854], [10.315, 2.629, 17.537], [7.772, 8.009, 18.555], [2.823, 4.352, 20.844], [10.251, 2.481, 15.402], [1.576, 0.861, 22.433], [2.45, 7.236, 13.722], [3.519, 4.789, 17.046], [5.968, 4.019, 17.433], [9.016, 9.847, 15.51], [5.156, 9.725, 17.628], [0.429, 2.609, 22.855], [5.352, 4.357, 21.041], [8.205, 1.91, 15.033], [2.526, 4.309, 18.661], [4.247, 6.11, 21.323], [0.103, 4.357, 21.042], [5.691, 6.114, 22.845], [5.831, 1.199, 17.691], [8.506, 1.558, 17.058], [2.835, 7.861, 20.841], [5.35, 0.863, 21.041], [4.234, 2.611, 21.332], [1.479, 2.551, 18.899], [2.227, 0.603, 18.766], [4.004, 6.104, 19.13], [5.692, 9.608, 22.847], [6.578, 9.672, 19.098], [5.362, 7.861, 21.029], [0.637, 0.778, 17.399], [6.829, 0.862, 22.424], [9.223, 2.538, 19.256], [4.246, 9.611, 21.325], [10.393, 6.012, 17.519], [2.872, 2.612, 22.814], [2.576, 7.668, 18.73], [8.073, 4.35, 20.837], [7.707, 4.522, 18.779], [0.439, 6.113, 22.85], [1.519, 7.265, 16.772], [2.88, 9.612, 22.797], [4.073, 2.752, 19.045], [0.103, 0.864, 21.042], [2.822, 0.873, 20.846], [4.995, 5.975, 17.111], [3.854, 9.548, 19.236], [1.578, 4.356, 22.432], [8.123, 2.611, 22.804], [6.568, 8.421, 16.94], [0.113, 7.86, 21.032], [6.709, 2.719, 19.355], [8.086, 7.862, 20.832], [7.74, 0.914, 18.793], [2.804, 8.079, 15.423], [9.1, 9.752, 18.844], [0.439, 9.607, 22.848], [9.04, 4.421, 17.347], [3.989, 7.928, 17.189], [1.233, 3.818, 15.027], [1.295, 9.25, 18.632], [10.354, 9.488, 17.009], [7.895, 3.855, 14.773], [4.053, 9.95, 14.881], [8.066, 8.53, 14.362], [4.354, 6.384, 15.06], [9.341, 7.728, 17.162], [2.491, 0.787, 15.309], [8.026, 6.574, 14.555], [3.365, 0.342, 17.173], [6.381, 0.931, 15.092]]}, "structure_after_r2SCAN": {"cell_angstrom": [10.5, 10.5, 28.0], "elements": "O Si O O O O Si O O O Si O O O Si O O Si O Si O Si O O O Si O Si Si O Si Si O O O O Si O O O O O Si O O O O O Si Si Si Si O O O O O O O O Si O O Si Si Si O O Si O Si O Hf O O O Hf Hf Hf O O O Hf Hf O O O Hf Hf O O Hf O O O O Hf O O Hf Hf Hf O O O O O O Hf O Hf O O O O O Hf O Hf Hf O Hf O Hf O O O O O O Hf O Hf O O O O O Hf Hf O O O O Sn O Sn O O Sn O O Sn O O O", "tags": "101011110110010110111010100010111101110000100001001010100100000101101100222222211122122112121111122112221122211121212121212121212211221212111211111111111111", "positions_angstrom": [[8.577, 4.911, 12.542], [9.276, 6.598, 8.862], [4.599, 1.292, 10.264], [2.996, 5.014, 5.145], [8.597, 3.346, 10.264], [0.184, 0.085, 12.375], [5.087, 2.87, 18.093], [2.417, 0.166, 11.165], [1.563, 6.036, 6.876], [8.625, 6.098, 10.254], [3.251, 0.552, 9.855], [9.256, 2.443, 7.43], [2.486, 1.594, 8.87], [0.642, 4.49, 16.979], [8.118, 1.306, 7.319], [8.798, 0.633, 10.71], [3.93, 5.887, 12.184], [5.619, 5.34, 8.416], [4.558, 3.399, 11.876], [5.17, 1.933, 11.601], [9.902, 5.421, 14.848], [3.418, 9.474, 7.399], [2.238, 4.738, 13.758], [8.483, 7.932, 8.344], [4.822, 0.918, 12.803], [4.455, 5.193, 5.848], [5.246, 6.572, 5.486], [1.819, 4.564, 6.212], [8.409, 5.225, 14.126], [4.248, 5.209, 7.506], [5.225, 10.526, 14.076], [1.176, 3.727, 10.241], [2.127, 2.741, 15.88], [0.19, 4.753, 11.016], [0.328, 7.123, 8.808], [8.449, 1.206, 13.211], [1.376, 1.081, 11.996], [2.679, 4.344, 10.311], [0.644, 3.569, 8.717], [4.739, 2.2, 7.562], [10.146, 8.079, 6.434], [4.772, 8.794, 6.823], [9.08, 0.096, 12.223], [6.522, 4.073, 7.897], [7.016, 1.912, 6.285], [3.622, 9.763, 9.002], [6.17, 6.789, 7.944], [6.724, 2.079, 11.305], [5.922, 2.996, 6.806], [5.887, 7.631, 6.57], [7.868, 1.859, 10.198], [8.675, 8.676, 6.918], [5.924, 9.11, 13.783], [8.685, 10.321, 6.967], [1.007, 2.347, 11.074], [0.257, 4.085, 6.109], [2.465, 3.141, 6.734], [8.548, 9.106, 12.565], [2.119, 8.528, 7.252], [7.323, 1.287, 8.733], [10.026, 3.853, 7.563], [3.101, 0.407, 6.666], [5.366, 3.873, 5.546], [3.106, 6.084, 13.564], [0.922, 7.451, 7.315], [9.069, 4.73, 11.03], [1.075, 9.774, 15.389], [9.201, 5.213, 7.963], [4.071, 4.714, 11.062], [5.19, 5.198, 9.971], [3.167, 1.871, 7.414], [7.318, 8.254, 6.08], [9.048, 2.8, 21.159], [7.694, 9.803, 22.62], [2.443, 6.299, 22.629], [7.693, 6.299, 22.621], [9.061, 6.298, 21.152], [6.392, 4.547, 22.258], [9.061, 9.801, 21.15], [8.71, 6.327, 19.024], [1.968, 1.663, 13.382], [6.245, 6.403, 18.317], [1.146, 8.049, 22.259], [6.398, 8.05, 22.25], [0.918, 6.216, 18.833], [7.635, 1.063, 20.669], [5.244, 2.802, 22.687], [9.925, 2.806, 17.413], [7.362, 8.161, 18.389], [2.385, 4.542, 20.678], [9.94, 2.632, 15.271], [1.139, 1.051, 22.266], [2.104, 7.378, 13.535], [3.128, 4.984, 16.896], [5.57, 4.202, 17.278], [8.653, 9.991, 15.414], [4.752, 9.889, 17.432], [-0.009, 2.8, 22.689], [4.914, 4.547, 20.874], [7.916, 1.99, 14.893], [2.126, 4.501, 18.509], [3.809, 6.3, 21.157], [-0.335, 4.547, 20.876], [5.253, 6.305, 22.679], [5.425, 1.378, 17.539], [8.137, 1.722, 16.921], [2.397, 8.052, 20.675], [4.913, 1.054, 20.874], [3.797, 2.801, 21.166], [1.073, 2.736, 18.774], [1.826, 0.797, 18.622], [3.583, 6.295, 18.977], [5.254, 9.798, 22.68], [6.17, 9.834, 18.894], [4.924, 8.051, 20.863], [0.23, 0.95, 17.296], [6.392, 1.052, 22.258], [8.79, 2.737, 19.101], [3.808, 9.801, 21.158], [9.989, 6.177, 17.322], [2.435, 2.802, 22.647], [2.158, 7.842, 18.564], [7.636, 4.541, 20.67], [7.304, 4.683, 18.614], [0.002, 6.303, 22.683], [1.112, 7.423, 16.588], [2.442, 9.803, 22.631], [3.669, 2.944, 18.884], [-0.335, 1.054, 20.875], [2.384, 1.063, 20.68], [4.604, 6.173, 16.977], [3.451, 9.73, 19.067], [1.14, 4.547, 22.265], [7.685, 2.802, 22.638], [6.15, 8.518, 16.766], [-0.324, 8.05, 20.866], [6.283, 2.894, 19.208], [7.648, 8.052, 20.665], [7.319, 1.088, 18.63], [2.412, 8.222, 15.246], [8.694, 9.927, 18.711], [0.001, 9.797, 22.682], [8.647, 4.579, 17.193], [3.564, 8.11, 17.03], [0.902, 3.996, 14.941], [0.892, 9.425, 18.477], [9.979, 9.657, 16.889], [7.561, 3.937, 14.648], [3.78, 10.06, 14.839], [7.742, 8.614, 14.288], [3.971, 6.557, 14.926], [8.943, 7.906, 17.013], [2.191, 0.946, 15.195], [7.667, 6.656, 14.438], [2.988, 0.557, 17.049], [6.126, 0.962, 15.019]]}, "run_times": ["melt and quench of 2 cells with the learned potential PET-MAD, 64 runs (156 atoms): 2,024 to 5,084 s each on 4 vCPUs (AMD EPYC, Intel Xeon).", "r²SCAN relaxation, 128 runs (156 atoms): 91 to 918 s each on 16 vCPUs (AMD EPYC, Intel Xeon).", "HSE06 single point, 4 runs (156 atoms): 401 to 711 s each on 16 vCPUs (AMD EPYC, Intel Xeon)."]}